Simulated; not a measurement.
{"formula": "VCrCoGa", "space_group": "F-43m", "property": "band gap", "method": {"name": "HSE06, without phonons or spin–orbit coupling", "program": "dft", "known_error": "In our tests HSE06 closed several narrow gaps, of up to 0.3 eV, and an optical one of 0.75 eV. A zero can also be false where the real crystal has a lower symmetry."}, "notes": ["The remaining notes are on the crystal's structure and ground state.", "r²SCAN puts the magnetic metals Cr, Fe and Co too low in energy beside many of their compounds, so one that has been made can seem unstable, most of all where that element is among its competing phases.", "r²SCAN can give a metal moments that are too large, or that the real one lacks, and can choose the wrong order."], "caution": "Some of these results are doubtful; see the notes after them.", "values": {"band_gap_eV": 0.0}, "structure": {"cell": {"a": 5.831}, "sites": [["V", "4a", 0, 0, 0], ["Cr", "4c", 0.25, 0.25, 0.25], ["Co", "4d", 0.75, 0.75, 0.75], ["Ga", "4b", 0.5, 0.5, 0.5]], "relaxed_in": "r²SCAN", "starting_structure": "a calculated one from the Open Quantum Materials Database"}, "ground_state": {"method": "r²SCAN", "program": "dft", "energy_above_hull_meV_per_atom": 130, "band_gap_eV": 0.0, "magnetic_order": "ferrimagnetic"}, "notes_on_the_results": {"notes": ["Neither spin has a gap at the Fermi level in HSE06.", "The moments change markedly in HSE06: one on Co is 1.06 μB, against 0.06 μB in r²SCAN.", "In a metal a hybrid usually overstates the moments of d electrons, so the larger moment needn't be the right one."]}, "run_times": {"this_property": ["HSE06 single point with band energies (4 atoms, 7×7×7 k-mesh, bands at 9 k-points, spin-polarised): 24 s on 16 vCPUs (AMD EPYC).", "HSE06 single point (4 atoms, 7×7×7 k-mesh, spin-polarised): 18 s on 16 vCPUs (AMD EPYC).", "Together these used 11 vCPU-minutes."]}}